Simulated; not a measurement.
{"material": "amorphous SiO₂/largely crystalline HfO₂ with an oxide layer of 75% Mg and 25% Ga", "family": "dipole layers between amorphous silica and largely crystalline hafnia", "design": {"dopant": "Ga", "codopant": "Mg", "share": 75}, "added_cations_1e14_per_cm2": {"Ga": 1.81, "Mg": 5.44}, "method": "Learned potentials made this structure. NEP89 quenched the two films, and PET-MAD relaxed them, and then, with every mass set to 25 u, melted the middle of the stack at 5000 K, held it at 3200 K for 4.5 ps, cooled it to 1400 K in 9 ps and then to 100 K, and relaxed it. r²SCAN at 500 eV (PAW, Γ point, dipole correction) then relaxed it for up to 12 steps, towards 0.12 eV/Å. Atoms tagged 0 stayed where the potentials put them, and those tagged 2 moved as one body. The undoped stacks' and crystalline oxides' values were calculated beforehand in the DFT code, with the same PAW files. A threshold shift is the vacuum step of a blank, which is the same stack with a layer of HfO₂, less this stack's.", "check_against_measurements": "This method missed its check: for six elements, differences between mean shifts were 0.32 V off, where 0.25 was allowed and predicting no change gives 0.44. That supports a large change's direction, and not its size. The other quantities are unchecked. No measured shift was compared for Ga.", "limits": "There is no silicon channel, gate metal or fixed charge, and the layer was put at the interface by hand. The potentials have no explicit long-range electrostatics. PET-MAD's energies favour large dipoles more than r²SCAN's do, so it probably exaggerates differences between layers. The slab's free faces can set its gap. The melt's height is fixed by an assumed volume for each oxide, which the added thickness mostly repeats.", "note": "This is one small glass. Its step scatters from glass to glass by 0.6 to 1.2 V, depending on the layer, so only the mean of many is a prediction. A state's shares are as the DFT code divides it among the atoms, and another division would give other shares.", "zero_of_the_shifts": "The blank only adds HfO₂ to HfO₂, which should shift nothing, yet its vacuum step lies 0.26 ± 0.05 V from that of the stack with no layer, for an unknown cause. So the zero of these shifts is unsure by about that much, and those from the blank were mostly more negative than the measured ones. This layer's mean shift is negative from the blank and positive from the stack with no layer, so the calculation doesn't show which way it moves a threshold.", "threshold_shift_of_all_cells_V": {"mean": -0.257, "standard_error": 0.077, "cells": 128, "mean_from_the_stack_with_no_layer": 0.007}, "r2SCAN": {"vacuum_step_hafnia_less_silica_eV": -1.014, "slab_gap_eV": 4.427, "highest_filled_state_shares": {"O": 0.94, "Si": 0.01, "Hf": 0.01, "Mg": 0.02, "Ga": 0.01}, "lowest_empty_state_shares": {"O": 0.4, "Si": 0.0, "Hf": 0.58, "Mg": 0.01, "Ga": 0.0}, "threshold_shift_V": -0.262, "largest_force_left_eV_per_angstrom": 0.117, "dopants": {"Ga": {"effective_coordination_number": 4.37, "oxygen_bond_angstrom": 1.879, "share_of_its_oxygens_on_Si": 0.5, "share_of_its_oxygens_on_Hf": 0.5}, "Mg": {"effective_coordination_number": 3.96, "oxygen_bond_angstrom": 2.019, "share_of_its_oxygens_on_Si": 0.6, "share_of_its_oxygens_on_Hf": 0.4}}, "Si_O_Si_bridges": 42, "oxygens_on_one_Si": 12, "O_O_bonds": 0}, "structure_from_the_learned_potentials": {"cell_angstrom": [10.5, 10.5, 28.0], "elements": "O O O O O O Si O Si Si Si O O O O O Si Si Si O O O O O O Si Si Si O O O Si O O O O Si O O O O Si O O O O Si Si O O Si Si O O Si O O O O O Si Si Si Si O O O Si O O O Si O O Hf O O Hf Hf Hf O O O Hf O O O O Hf O O O Hf O O Hf O O O O Hf O Hf O O Hf O O O O O O Hf Hf Hf O Hf Hf O O O Hf Hf O Hf O O O Hf O Hf O O O O O O O O Hf Hf O O Hf Mg O Mg O O O O Ga Ga Mg O O O Mg Mg O Mg", "tags": "01000110010010111010110110011101111010000110111101110000110000011010101022221112112112212212212122211122122221112211111112221112121121212122221111111111111111111", "positions_angstrom": [[2.609, 7.785, 8.139], [8.234, 5.151, 11.661], [5.663, 5.964, 8.356], [4.306, 8.141, 6.19], [8.296, 1.01, 6.027], [8.372, 8.032, 11.649], [1.507, 0.031, 14.479], [8.242, 5.737, 7.35], [5.286, 4.387, 8.289], [0.521, 2.737, 13.402], [10.488, 8.053, 6.304], [6.395, 3.799, 7.28], [5.294, 3.095, 12.24], [2.153, 3.563, 5.57], [5.385, 3.835, 9.829], [1.219, 9.767, 9.366], [2.644, 5.007, 13.491], [8.825, 5.439, 5.864], [1.289, 8.19, 8.959], [3.838, 4.085, 7.627], [5.36, 1.172, 10.268], [0.261, 6.158, 12.238], [0.274, 1.742, 5.86], [9.412, 3.82, 9.69], [6.03, 8.867, 13.981], [6.728, 1.001, 6.357], [0.624, 3.317, 6.104], [7.361, 9.782, 13.994], [7.674, 6.768, 9.661], [9.506, 10.342, 10.589], [6.477, 1.127, 7.985], [5.91, 0.136, 9.142], [4.278, 5.042, 13.837], [7.022, 9.717, 9.929], [7.546, 2.64, 10.962], [6.797, 8.0, 7.374], [0.44, 3.488, 9.274], [1.538, 8.068, 5.786], [9.853, 0.628, 8.055], [2.889, 5.972, 6.115], [6.051, 10.086, 5.933], [1.344, 5.894, 11.117], [0.742, 1.916, 9.733], [4.785, 4.361, 5.21], [7.19, 0.346, 15.212], [1.321, 4.59, 10.104], [5.916, 2.587, 10.884], [0.083, 0.432, 9.48], [9.567, 6.902, 5.566], [9.949, 3.039, 12.15], [8.126, 9.645, 11.131], [7.555, 6.589, 11.259], [9.976, 4.324, 5.535], [4.895, 9.647, 8.255], [7.15, 6.618, 8.168], [6.222, 2.207, 5.373], [0.235, 0.051, 15.567], [1.36, 7.272, 10.262], [7.487, 4.775, 5.101], [0.604, 3.731, 7.659], [3.409, 4.463, 6.093], [5.507, 8.925, 6.936], [6.265, 3.812, 5.659], [8.798, 3.672, 11.19], [2.829, 5.67, 11.922], [0.049, 7.833, 7.956], [1.932, 3.585, 13.207], [2.859, 7.511, 6.555], [1.84, 5.821, 14.572], [9.984, 9.557, 5.955], [7.616, 10.392, 12.478], [9.77, 0.587, 6.448], [8.858, 3.607, 20.885], [1.865, 8.858, 20.892], [7.109, 10.271, 21.37], [3.609, 1.212, 22.899], [0.116, 4.783, 19.248], [3.487, 0.737, 17.503], [1.796, 3.387, 18.762], [5.36, 2.359, 22.473], [1.843, 4.799, 17.324], [2.07, 7.277, 17.111], [3.614, 8.903, 22.85], [0.132, 0.756, 17.585], [3.615, 4.739, 19.263], [1.862, 6.136, 21.082], [7.111, 6.462, 22.894], [0.126, 7.47, 18.844], [7.11, 5.021, 21.369], [1.861, 3.608, 20.888], [10.26, 3.092, 14.73], [5.364, 3.605, 20.886], [3.61, 10.271, 21.373], [0.053, 2.231, 19.032], [8.86, 8.856, 20.888], [7.116, 5.859, 17.351], [0.112, 6.462, 22.896], [5.359, 0.884, 21.084], [7.111, 1.213, 22.895], [8.886, 9.777, 17.214], [0.151, 6.068, 17.39], [5.406, 6.994, 17.236], [8.86, 2.359, 22.47], [3.612, 3.654, 22.844], [7.066, 7.439, 19.093], [1.863, 7.607, 22.474], [1.861, 0.886, 21.084], [0.11, 1.214, 22.897], [3.612, 6.46, 22.895], [5.3, 1.842, 17.047], [4.911, 4.46, 17.07], [3.582, 2.203, 18.962], [0.111, 10.272, 21.373], [3.611, 5.021, 21.368], [8.762, 8.488, 18.823], [9.155, 4.6, 17.224], [5.299, 3.253, 18.695], [3.604, 5.974, 17.653], [7.066, 4.709, 19.034], [3.641, 7.445, 19.083], [3.662, 10.011, 19.209], [5.361, 7.608, 22.47], [1.861, 2.358, 22.472], [0.11, 8.904, 22.848], [5.382, 8.541, 18.741], [1.793, 1.947, 17.24], [7.062, 2.189, 18.851], [8.86, 0.883, 21.082], [1.899, 8.578, 18.823], [5.359, 8.856, 20.885], [7.034, 0.708, 17.309], [7.076, 9.997, 19.058], [5.361, 6.133, 21.08], [0.043, 10.005, 19.247], [7.108, 8.904, 22.845], [1.329, 8.99, 13.869], [7.111, 3.655, 22.846], [5.204, 9.808, 17.09], [0.108, 3.655, 22.843], [0.11, 5.023, 21.37], [8.861, 7.608, 22.473], [8.862, 6.135, 21.082], [8.692, 7.101, 17.213], [8.854, 3.314, 18.779], [5.345, 4.053, 15.182], [6.064, 6.511, 11.93], [4.596, 9.473, 15.196], [1.836, 9.954, 17.451], [8.809, 1.916, 17.097], [1.091, 1.176, 13.389], [7.11, 4.681, 15.632], [9.672, 8.97, 15.744], [1.998, 7.574, 15.11], [10.192, 7.739, 13.194], [8.709, 8.829, 14.211], [0.099, 7.399, 15.573], [2.994, 0.217, 15.195], [4.818, 4.908, 11.771], [5.146, 7.145, 13.642], [3.779, 7.779, 14.855], [8.726, 3.485, 15.664]]}, "structure_after_r2SCAN": {"cell_angstrom": [10.5, 10.5, 28.0], "elements": "O O O O O O Si O Si Si Si O O O O O Si Si Si O O O O O O Si Si Si O O O Si O O O O Si O O O O Si O O O O Si Si O O Si Si O O Si O O O O O Si Si Si Si O O O Si O O O Si O O Hf O O Hf Hf Hf O O O Hf O O O O Hf O O O Hf O O Hf O O O O Hf O Hf O O Hf O O O O O O Hf Hf Hf O Hf Hf O O O Hf Hf O Hf O O O Hf O Hf O O O O O O O O Hf Hf O O Hf Mg O Mg O O O O Ga Ga Mg O O O Mg Mg O Mg", "tags": "01000110010010111010110110011101111010000110111101110000110000011010101022221112112112212212212122211122122221112211111112221112121121212122221111111111111111111", "positions_angstrom": [[2.609, 7.785, 8.139], [8.126, 5.181, 11.619], [5.663, 5.964, 8.356], [4.306, 8.141, 6.19], [8.296, 1.01, 6.027], [8.315, 8.059, 11.599], [1.232, 0.083, 14.215], [8.242, 5.737, 7.35], [5.286, 4.387, 8.289], [0.395, 2.827, 13.282], [10.488, 8.053, 6.304], [6.395, 3.799, 7.28], [5.234, 3.061, 12.238], [2.153, 3.563, 5.57], [5.331, 3.825, 9.825], [1.246, 9.815, 9.319], [2.553, 5.041, 13.41], [8.825, 5.439, 5.864], [1.29, 8.227, 8.946], [3.838, 4.085, 7.627], [5.326, 1.147, 10.259], [0.155, 6.167, 12.18], [0.274, 1.742, 5.86], [9.324, 3.866, 9.596], [5.777, 8.992, 13.681], [6.728, 1.001, 6.357], [0.624, 3.317, 6.104], [7.115, 9.881, 13.77], [7.683, 6.791, 9.641], [9.518, 10.327, 10.558], [6.477, 1.127, 7.985], [5.899, 0.136, 9.126], [4.176, 5.035, 13.739], [7.037, 9.7, 9.828], [7.479, 2.671, 10.898], [6.797, 8.0, 7.374], [0.374, 3.521, 9.26], [1.538, 8.068, 5.786], [9.853, 0.628, 8.055], [2.889, 5.972, 6.115], [6.051, 10.086, 5.933], [1.262, 5.944, 11.077], [0.686, 1.961, 9.743], [4.785, 4.361, 5.21], [6.895, 0.51, 14.906], [1.235, 4.65, 10.06], [5.855, 2.571, 10.875], [0.089, 0.457, 9.473], [9.567, 6.902, 5.566], [9.863, 3.136, 12.026], [8.111, 9.665, 11.044], [7.468, 6.624, 11.222], [9.976, 4.324, 5.535], [4.895, 9.647, 8.255], [7.15, 6.618, 8.168], [6.222, 2.207, 5.373], [-0.065, 0.083, 15.259], [1.322, 7.347, 10.268], [7.487, 4.775, 5.101], [0.604, 3.731, 7.659], [3.409, 4.463, 6.093], [5.507, 8.925, 6.936], [6.265, 3.812, 5.659], [8.701, 3.732, 11.093], [2.743, 5.717, 11.858], [0.049, 7.833, 7.956], [1.833, 3.623, 13.12], [2.859, 7.511, 6.555], [1.787, 5.85, 14.521], [9.984, 9.557, 5.955], [7.515, 10.489, 12.295], [9.77, 0.587, 6.448], [8.521, 3.77, 20.527], [1.528, 9.021, 20.534], [6.772, 10.434, 21.013], [3.272, 1.375, 22.541], [-0.221, 4.944, 18.9], [3.168, 0.897, 17.124], [1.485, 3.534, 18.415], [5.023, 2.522, 22.115], [1.534, 4.978, 17.033], [1.768, 7.483, 16.771], [3.277, 9.066, 22.492], [-0.197, 0.923, 17.244], [3.3, 4.902, 18.908], [1.525, 6.299, 20.725], [6.774, 6.625, 22.537], [-0.191, 7.639, 18.481], [6.773, 5.184, 21.011], [1.524, 3.771, 20.53], [10.118, 3.192, 14.598], [5.027, 3.768, 20.528], [3.273, 10.434, 21.016], [-0.27, 2.399, 18.68], [8.523, 9.018, 20.531], [6.792, 6.013, 16.983], [-0.225, 6.625, 22.539], [5.022, 1.047, 20.727], [6.774, 1.376, 22.537], [8.57, 9.953, 16.9], [-0.158, 6.201, 17.066], [5.116, 7.206, 16.856], [8.523, 2.522, 22.112], [3.275, 3.816, 22.486], [6.754, 7.588, 18.741], [1.526, 7.77, 22.117], [1.524, 1.048, 20.726], [-0.227, 1.376, 22.539], [3.276, 6.623, 22.537], [5.007, 2.116, 16.544], [4.683, 4.692, 16.79], [3.292, 2.359, 18.572], [-0.226, 10.435, 21.015], [3.274, 5.184, 21.011], [8.438, 8.65, 18.488], [8.844, 4.78, 16.891], [4.985, 3.442, 18.366], [3.305, 6.152, 17.287], [6.761, 4.875, 18.689], [3.342, 7.596, 18.725], [3.351, 10.164, 18.848], [5.024, 7.771, 22.113], [1.524, 2.521, 22.115], [-0.227, 9.067, 22.49], [5.076, 8.708, 18.388], [1.473, 2.117, 16.885], [6.712, 2.343, 18.495], [8.524, 1.046, 20.724], [1.597, 8.742, 18.479], [5.022, 9.019, 20.528], [6.709, 0.878, 16.966], [6.748, 10.155, 18.718], [5.024, 6.296, 20.722], [-0.299, 10.172, 18.902], [6.771, 9.067, 22.487], [1.097, 9.064, 13.577], [6.774, 3.818, 22.489], [4.91, 10.029, 16.754], [-0.229, 3.818, 22.486], [-0.226, 5.186, 21.012], [8.524, 7.771, 22.116], [8.525, 6.298, 20.725], [8.377, 7.302, 16.824], [8.525, 3.48, 18.431], [5.14, 3.842, 15.038], [5.969, 6.543, 11.847], [4.33, 9.63, 14.848], [1.516, 10.147, 17.148], [8.485, 2.087, 16.761], [0.877, 1.258, 13.156], [6.835, 4.78, 15.314], [9.375, 8.985, 15.536], [1.766, 7.672, 14.802], [9.945, 7.741, 13.067], [8.376, 8.862, 14.051], [-0.178, 7.431, 15.178], [2.708, 0.315, 14.936], [4.757, 4.893, 11.75], [4.985, 7.189, 13.52], [3.538, 7.921, 14.544], [8.476, 3.63, 15.339]]}, "run_times": ["melt and quench of 2 cells with the learned potential PET-MAD, 64 runs (161 atoms): 2,047 to 5,762 s each on 4 vCPUs (AMD EPYC, Intel Xeon).", "r²SCAN relaxation, 128 runs (161 atoms): 95 to 1,109 s each on 16 vCPUs (AMD EPYC, Intel Xeon).", "HSE06 single point, 4 runs (161 atoms): 437 to 727 s each on 16 vCPUs (AMD EPYC, Intel Xeon)."]}